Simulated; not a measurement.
{"series": "A molecule breaks one of a surface atom's bonds (the proton's relay: none; the surface: α-cristobalite SiO₂(101) with 4.9 single silanols per nm²; the site: 1; the bond: to *O (a back bond); the atom's end groups: (CH₃); the atom's bonds to the solid: 3)", "what_changes": "the etchant", "about": "These values are gathered from the members' own records, and the series may have further members that aren't given here. A pair of members is compared in the methods that have both. The methods disagree on it if two put it in opposite orders, each by more than any stated margin, and it's otherwise too close to tell if one is within that margin. Signs are counted likewise. A percentage is null where the mean size is within the margin. Agreement between methods doesn't show that they're right.", "quantities": [{"quantity": "the barrier from the lowest earlier minimum on the surface to the saddle, in eV", "methods_and_checks": ["Plane-wave PAW DFT on slabs in VASP 6.6.1, with no zero-point terms. A learned potential proposed the structures, r²SCAN+rVV10 converged them, and any other method is a single point on those. Where 17 saddles from the same search were set against experiments, mostly for small molecules on silicon and metals, r²SCAN+rVV10's energy from the gas was off by 0.38 eV on average (70% of their mean size), and too low in 16. Against seven measured activation energies of eliminations from silanes, halodisilanes and germanes in the gas, r²SCAN+rVV10 with zero-point terms was off by 0.18 eV on average (8%), and missed our mark on the changes between like reactions (0.28 eV off, or about 100% of their mean size). On those molecules ωB97M-V (7%) and CCSD(T) (5%) met our marks. The highest step of one atom's removal didn't predict the measured activation energies of eight whole etches of Si and SiO₂, and missed our mark. Three of those, all by halogens or their atoms, had a stage for which no path to a stable product was found, and the other five were off by 0.8 eV on average (about 80%). These checks, and any counts of repeated searches, are from calculations in our DFT code, another code. The quickest 26 of 28 steps that were searched afresh in both codes had the same sort of outcome, though in one a search found only a part of the path. Their r²SCAN+rVV10 barriers and other energies differed by a mean 0.018 eV (under 2%), and by at most 0.05 eV but for two reaction energies (0.13 and 0.28 eV), whose searches probably found different products. The other 2 weren't compared. RPBE has no dispersion term, so can put a state that dispersion binds, as it does a large adsorbed molecule, far too high. The methods' agreement is therefore also counted without it. A value “on a cluster” is a hybrid's on the slab, corrected to the named method on a cluster that is cut from it, and so isn't independent of that hybrid's."], "members": [{"member": "HCl", "r²SCAN+rVV10": 1.77, "CCSD(T) on a cluster": 1.97, "HSE06-D3(BJ)": 1.8, "rev-vdW-DF2": 1.7, "RPBE": 1.89, "ωB97M-V on a cluster": 1.8}, {"member": "HF", "r²SCAN+rVV10": 1.57, "CCSD(T) on a cluster": 1.73, "HSE06-D3(BJ)": 1.64, "rev-vdW-DF2": 1.5, "RPBE": 1.66, "ωB97M-V on a cluster": 1.62}, {"member": "H₂O", "note": "It counts from an adsorbed form off the path, in which the gas lies 5.5 Å from the nearest of the surface's reacting atoms, and 0.11 eV of it in r²SCAN+rVV10 is only the rise from there to the path's start.", "r²SCAN+rVV10": 2.09, "CCSD(T) on a cluster": 2.38, "HSE06-D3(BJ)": 2.23, "rev-vdW-DF2": 1.99, "RPBE": 2.27, "ωB97M-V on a cluster": 2.27}], "agreement": {"margin": 0.03, "all methods but CCSD(T) on a cluster and RPBE and ωB97M-V on a cluster": {"on_each_member's_sign": {"agree": 3, "disagree": 0}, "on_each_pair's_order": {"agree": 3, "disagree": 0}}, "all methods": {"on_each_member's_sign": {"agree": 3, "disagree": 0}, "on_each_pair's_order": {"agree": 3, "disagree": 0}}, "HSE06-D3(BJ) against r²SCAN+rVV10": {"on_each_member's_sign": {"agree": 3, "disagree": 0}, "on_each_pair's_order": {"agree": 3, "disagree": 0}, "mean_difference": 0.08, "mean_absolute_difference_as_percent_of_the_mean_size": 4.4, "mean_absolute_difference_in_changes_between_members_as_percent_of_their_mean_size": 21.2}, "rev-vdW-DF2 against r²SCAN+rVV10": {"on_each_member's_sign": {"agree": 3, "disagree": 0}, "on_each_pair's_order": {"agree": 3, "disagree": 0}, "mean_difference": -0.08, "mean_absolute_difference_as_percent_of_the_mean_size": 4.4, "mean_absolute_difference_in_changes_between_members_as_percent_of_their_mean_size": 5.8}, "CCSD(T) on a cluster against r²SCAN+rVV10": {"on_each_member's_sign": {"agree": 3, "disagree": 0}, "on_each_pair's_order": {"agree": 3, "disagree": 0}, "mean_difference": 0.217, "mean_absolute_difference_as_percent_of_the_mean_size": 12.0, "mean_absolute_difference_in_changes_between_members_as_percent_of_their_mean_size": 25.0}, "RPBE against r²SCAN+rVV10": {"on_each_member's_sign": {"agree": 3, "disagree": 0}, "on_each_pair's_order": {"agree": 3, "disagree": 0}, "mean_difference": 0.13, "mean_absolute_difference_as_percent_of_the_mean_size": 7.2, "mean_absolute_difference_in_changes_between_members_as_percent_of_their_mean_size": 17.3}, "ωB97M-V on a cluster against r²SCAN+rVV10": {"on_each_member's_sign": {"agree": 3, "disagree": 0}, "on_each_pair's_order": {"agree": 3, "disagree": 0}, "mean_difference": 0.0867, "mean_absolute_difference_as_percent_of_the_mean_size": 4.8, "mean_absolute_difference_in_changes_between_members_as_percent_of_their_mean_size": 28.8}}}, {"quantity": "the largest rise on the whole way from the reactants to the products, any desorption included, in eV", "methods_and_checks": ["Plane-wave PAW DFT on slabs in VASP 6.6.1, with no zero-point terms. A learned potential proposed the structures, r²SCAN+rVV10 converged them, and any other method is a single point on those. Where 17 saddles from the same search were set against experiments, mostly for small molecules on silicon and metals, r²SCAN+rVV10's energy from the gas was off by 0.38 eV on average (70% of their mean size), and too low in 16. Against seven measured activation energies of eliminations from silanes, halodisilanes and germanes in the gas, r²SCAN+rVV10 with zero-point terms was off by 0.18 eV on average (8%), and missed our mark on the changes between like reactions (0.28 eV off, or about 100% of their mean size). On those molecules ωB97M-V (7%) and CCSD(T) (5%) met our marks. The highest step of one atom's removal didn't predict the measured activation energies of eight whole etches of Si and SiO₂, and missed our mark. Three of those, all by halogens or their atoms, had a stage for which no path to a stable product was found, and the other five were off by 0.8 eV on average (about 80%). These checks, and any counts of repeated searches, are from calculations in our DFT code, another code. The quickest 26 of 28 steps that were searched afresh in both codes had the same sort of outcome, though in one a search found only a part of the path. Their r²SCAN+rVV10 barriers and other energies differed by a mean 0.018 eV (under 2%), and by at most 0.05 eV but for two reaction energies (0.13 and 0.28 eV), whose searches probably found different products. The other 2 weren't compared. RPBE has no dispersion term, so can put a state that dispersion binds, as it does a large adsorbed molecule, far too high. The methods' agreement is therefore also counted without it. A value “on a cluster” is a hybrid's on the slab, corrected to the named method on a cluster that is cut from it, and so isn't independent of that hybrid's."], "members": [{"member": "HCl", "r²SCAN+rVV10": 1.77, "CCSD(T) on a cluster": 1.97, "HSE06-D3(BJ)": 1.8, "rev-vdW-DF2": 1.7, "RPBE": 1.89, "ωB97M-V on a cluster": 1.8}, {"member": "HF", "r²SCAN+rVV10": 1.57, "CCSD(T) on a cluster": 1.73, "HSE06-D3(BJ)": 1.64, "rev-vdW-DF2": 1.5, "RPBE": 1.66, "ωB97M-V on a cluster": 1.62}, {"member": "H₂O", "note": "It counts from an adsorbed form off the path, in which the gas lies 5.5 Å from the nearest of the surface's reacting atoms, and 0.11 eV of it in r²SCAN+rVV10 is only the rise from there to the path's start.", "r²SCAN+rVV10": 2.09, "CCSD(T) on a cluster": 2.38, "HSE06-D3(BJ)": 2.23, "rev-vdW-DF2": 1.99, "RPBE": 2.27, "ωB97M-V on a cluster": 2.27}], "agreement": {"margin": 0.03, "all methods but CCSD(T) on a cluster and RPBE and ωB97M-V on a cluster": {"on_each_member's_sign": {"agree": 3, "disagree": 0}, "on_each_pair's_order": {"agree": 3, "disagree": 0}}, "all methods": {"on_each_member's_sign": {"agree": 3, "disagree": 0}, "on_each_pair's_order": {"agree": 3, "disagree": 0}}, "HSE06-D3(BJ) against r²SCAN+rVV10": {"on_each_member's_sign": {"agree": 3, "disagree": 0}, "on_each_pair's_order": {"agree": 3, "disagree": 0}, "mean_difference": 0.08, "mean_absolute_difference_as_percent_of_the_mean_size": 4.4, "mean_absolute_difference_in_changes_between_members_as_percent_of_their_mean_size": 21.2}, "rev-vdW-DF2 against r²SCAN+rVV10": {"on_each_member's_sign": {"agree": 3, "disagree": 0}, "on_each_pair's_order": {"agree": 3, "disagree": 0}, "mean_difference": -0.08, "mean_absolute_difference_as_percent_of_the_mean_size": 4.4, "mean_absolute_difference_in_changes_between_members_as_percent_of_their_mean_size": 5.8}, "CCSD(T) on a cluster against r²SCAN+rVV10": {"on_each_member's_sign": {"agree": 3, "disagree": 0}, "on_each_pair's_order": {"agree": 3, "disagree": 0}, "mean_difference": 0.217, "mean_absolute_difference_as_percent_of_the_mean_size": 12.0, "mean_absolute_difference_in_changes_between_members_as_percent_of_their_mean_size": 25.0}, "RPBE against r²SCAN+rVV10": {"on_each_member's_sign": {"agree": 3, "disagree": 0}, "on_each_pair's_order": {"agree": 3, "disagree": 0}, "mean_difference": 0.13, "mean_absolute_difference_as_percent_of_the_mean_size": 7.2, "mean_absolute_difference_in_changes_between_members_as_percent_of_their_mean_size": 17.3}, "ωB97M-V on a cluster against r²SCAN+rVV10": {"on_each_member's_sign": {"agree": 3, "disagree": 0}, "on_each_pair's_order": {"agree": 3, "disagree": 0}, "mean_difference": 0.0867, "mean_absolute_difference_as_percent_of_the_mean_size": 4.8, "mean_absolute_difference_in_changes_between_members_as_percent_of_their_mean_size": 28.8}}}, {"quantity": "the saddle's energy from the gas, in eV", "methods_and_checks": ["Plane-wave PAW DFT on slabs in VASP 6.6.1, with no zero-point terms. A learned potential proposed the structures, r²SCAN+rVV10 converged them, and any other method is a single point on those. Where 17 saddles from the same search were set against experiments, mostly for small molecules on silicon and metals, r²SCAN+rVV10's energy from the gas was off by 0.38 eV on average (70% of their mean size), and too low in 16. Against seven measured activation energies of eliminations from silanes, halodisilanes and germanes in the gas, r²SCAN+rVV10 with zero-point terms was off by 0.18 eV on average (8%), and missed our mark on the changes between like reactions (0.28 eV off, or about 100% of their mean size). On those molecules ωB97M-V (7%) and CCSD(T) (5%) met our marks. The highest step of one atom's removal didn't predict the measured activation energies of eight whole etches of Si and SiO₂, and missed our mark. Three of those, all by halogens or their atoms, had a stage for which no path to a stable product was found, and the other five were off by 0.8 eV on average (about 80%). These checks, and any counts of repeated searches, are from calculations in our DFT code, another code. The quickest 26 of 28 steps that were searched afresh in both codes had the same sort of outcome, though in one a search found only a part of the path. Their r²SCAN+rVV10 barriers and other energies differed by a mean 0.018 eV (under 2%), and by at most 0.05 eV but for two reaction energies (0.13 and 0.28 eV), whose searches probably found different products. The other 2 weren't compared. RPBE has no dispersion term, so can put a state that dispersion binds, as it does a large adsorbed molecule, far too high. The methods' agreement is therefore also counted without it. A value “on a cluster” is a hybrid's on the slab, corrected to the named method on a cluster that is cut from it, and so isn't independent of that hybrid's."], "members": [{"member": "HCl", "r²SCAN+rVV10": 1.3, "CCSD(T) on a cluster": 1.51, "HSE06-D3(BJ)": 1.33, "rev-vdW-DF2": 1.25, "RPBE": 1.79, "ωB97M-V on a cluster": 1.35}, {"member": "HF", "r²SCAN+rVV10": 0.93, "CCSD(T) on a cluster": 1.16, "HSE06-D3(BJ)": 1.05, "rev-vdW-DF2": 0.92, "RPBE": 1.34, "ωB97M-V on a cluster": 1.03}, {"member": "H₂O", "r²SCAN+rVV10": 1.37, "CCSD(T) on a cluster": 1.68, "HSE06-D3(BJ)": 1.52, "rev-vdW-DF2": 1.33, "RPBE": 1.89, "ωB97M-V on a cluster": 1.56}], "agreement": {"margin": 0.03, "all methods but CCSD(T) on a cluster and RPBE and ωB97M-V on a cluster": {"on_each_member's_sign": {"agree": 3, "disagree": 0}, "on_each_pair's_order": {"agree": 3, "disagree": 0}}, "all methods": {"on_each_member's_sign": {"agree": 3, "disagree": 0}, "on_each_pair's_order": {"agree": 3, "disagree": 0}}, "HSE06-D3(BJ) against r²SCAN+rVV10": {"on_each_member's_sign": {"agree": 3, "disagree": 0}, "on_each_pair's_order": {"agree": 3, "disagree": 0}, "mean_difference": 0.1, "mean_absolute_difference_as_percent_of_the_mean_size": 8.3, "mean_absolute_difference_in_changes_between_members_as_percent_of_their_mean_size": 27.3}, "rev-vdW-DF2 against r²SCAN+rVV10": {"on_each_member's_sign": {"agree": 3, "disagree": 0}, "on_each_pair's_order": {"agree": 3, "disagree": 0}, "mean_difference": -0.0333, "mean_absolute_difference_as_percent_of_the_mean_size": 2.8, "mean_absolute_difference_in_changes_between_members_as_percent_of_their_mean_size": 9.1}, "CCSD(T) on a cluster against r²SCAN+rVV10": {"on_each_member's_sign": {"agree": 3, "disagree": 0}, "on_each_pair's_order": {"agree": 3, "disagree": 0}, "mean_difference": 0.25, "mean_absolute_difference_as_percent_of_the_mean_size": 20.8, "mean_absolute_difference_in_changes_between_members_as_percent_of_their_mean_size": 22.7}, "RPBE against r²SCAN+rVV10": {"on_each_member's_sign": {"agree": 3, "disagree": 0}, "on_each_pair's_order": {"agree": 3, "disagree": 0}, "mean_difference": 0.473, "mean_absolute_difference_as_percent_of_the_mean_size": 39.4, "mean_absolute_difference_in_changes_between_members_as_percent_of_their_mean_size": 25.0}, "ωB97M-V on a cluster against r²SCAN+rVV10": {"on_each_member's_sign": {"agree": 3, "disagree": 0}, "on_each_pair's_order": {"agree": 3, "disagree": 0}, "mean_difference": 0.113, "mean_absolute_difference_as_percent_of_the_mean_size": 9.4, "mean_absolute_difference_in_changes_between_members_as_percent_of_their_mean_size": 31.8}}}, {"quantity": "the adsorption energy, in eV", "methods_and_checks": ["Plane-wave PAW DFT on slabs in VASP 6.6.1, with no zero-point terms. A learned potential proposed the structures, r²SCAN+rVV10 converged them, and any other method is a single point on those. Where 17 saddles from the same search were set against experiments, mostly for small molecules on silicon and metals, r²SCAN+rVV10's energy from the gas was off by 0.38 eV on average (70% of their mean size), and too low in 16. Against seven measured activation energies of eliminations from silanes, halodisilanes and germanes in the gas, r²SCAN+rVV10 with zero-point terms was off by 0.18 eV on average (8%), and missed our mark on the changes between like reactions (0.28 eV off, or about 100% of their mean size). On those molecules ωB97M-V (7%) and CCSD(T) (5%) met our marks. The highest step of one atom's removal didn't predict the measured activation energies of eight whole etches of Si and SiO₂, and missed our mark. Three of those, all by halogens or their atoms, had a stage for which no path to a stable product was found, and the other five were off by 0.8 eV on average (about 80%). These checks, and any counts of repeated searches, are from calculations in our DFT code, another code. The quickest 26 of 28 steps that were searched afresh in both codes had the same sort of outcome, though in one a search found only a part of the path. Their r²SCAN+rVV10 barriers and other energies differed by a mean 0.018 eV (under 2%), and by at most 0.05 eV but for two reaction energies (0.13 and 0.28 eV), whose searches probably found different products. The other 2 weren't compared. RPBE has no dispersion term, so can put a state that dispersion binds, as it does a large adsorbed molecule, far too high. The methods' agreement is therefore also counted without it. A value “on a cluster” is a hybrid's on the slab, corrected to the named method on a cluster that is cut from it, and so isn't independent of that hybrid's."], "members": [{"member": "HCl", "r²SCAN+rVV10": -0.48, "CCSD(T) on a cluster": -0.45, "HSE06-D3(BJ)": -0.47, "rev-vdW-DF2": -0.44, "RPBE": -0.1, "ωB97M-V on a cluster": -0.45}, {"member": "HF", "r²SCAN+rVV10": -0.64, "CCSD(T) on a cluster": -0.57, "HSE06-D3(BJ)": -0.59, "rev-vdW-DF2": -0.58, "RPBE": -0.32, "ωB97M-V on a cluster": -0.59}, {"member": "H₂O", "r²SCAN+rVV10": -0.72, "CCSD(T) on a cluster": -0.7, "HSE06-D3(BJ)": -0.71, "rev-vdW-DF2": -0.66, "RPBE": -0.38, "ωB97M-V on a cluster": -0.7}], "agreement": {"margin": 0.03, "all methods but CCSD(T) on a cluster and RPBE and ωB97M-V on a cluster": {"on_each_member's_sign": {"agree": 3, "disagree": 0}, "on_each_pair's_order": {"agree": 3, "disagree": 0}}, "all methods": {"on_each_member's_sign": {"agree": 3, "disagree": 0}, "on_each_pair's_order": {"agree": 3, "disagree": 0}}, "HSE06-D3(BJ) against r²SCAN+rVV10": {"on_each_member's_sign": {"agree": 3, "disagree": 0}, "on_each_pair's_order": {"agree": 3, "disagree": 0}, "mean_difference": 0.0233, "mean_absolute_difference_as_percent_of_the_mean_size": 3.8, "mean_absolute_difference_in_changes_between_members_as_percent_of_their_mean_size": 16.7}, "rev-vdW-DF2 against r²SCAN+rVV10": {"on_each_member's_sign": {"agree": 3, "disagree": 0}, "on_each_pair's_order": {"agree": 3, "disagree": 0}, "mean_difference": 0.0533, "mean_absolute_difference_as_percent_of_the_mean_size": 8.7, "mean_absolute_difference_in_changes_between_members_as_percent_of_their_mean_size": 8.3}, "CCSD(T) on a cluster against r²SCAN+rVV10": {"on_each_member's_sign": {"agree": 3, "disagree": 0}, "on_each_pair's_order": {"agree": 3, "disagree": 0}, "mean_difference": 0.04, "mean_absolute_difference_as_percent_of_the_mean_size": 6.5, "mean_absolute_difference_in_changes_between_members_as_percent_of_their_mean_size": 20.8}, "RPBE against r²SCAN+rVV10": {"on_each_member's_sign": {"agree": 3, "disagree": 0}, "on_each_pair's_order": {"agree": 3, "disagree": 0}, "mean_difference": 0.347, "mean_absolute_difference_as_percent_of_the_mean_size": 56.5, "mean_absolute_difference_in_changes_between_members_as_percent_of_their_mean_size": 25.0}, "ωB97M-V on a cluster against r²SCAN+rVV10": {"on_each_member's_sign": {"agree": 3, "disagree": 0}, "on_each_pair's_order": {"agree": 3, "disagree": 0}, "mean_difference": 0.0333, "mean_absolute_difference_as_percent_of_the_mean_size": 5.4, "mean_absolute_difference_in_changes_between_members_as_percent_of_their_mean_size": 12.5}}}, {"quantity": "the reaction energy, in eV", "methods_and_checks": ["Plane-wave PAW DFT on slabs in VASP 6.6.1, with no zero-point terms. A learned potential proposed the structures, r²SCAN+rVV10 converged them, and any other method is a single point on those. Where 17 saddles from the same search were set against experiments, mostly for small molecules on silicon and metals, r²SCAN+rVV10's energy from the gas was off by 0.38 eV on average (70% of their mean size), and too low in 16. Against seven measured activation energies of eliminations from silanes, halodisilanes and germanes in the gas, r²SCAN+rVV10 with zero-point terms was off by 0.18 eV on average (8%), and missed our mark on the changes between like reactions (0.28 eV off, or about 100% of their mean size). On those molecules ωB97M-V (7%) and CCSD(T) (5%) met our marks. The highest step of one atom's removal didn't predict the measured activation energies of eight whole etches of Si and SiO₂, and missed our mark. Three of those, all by halogens or their atoms, had a stage for which no path to a stable product was found, and the other five were off by 0.8 eV on average (about 80%). These checks, and any counts of repeated searches, are from calculations in our DFT code, another code. The quickest 26 of 28 steps that were searched afresh in both codes had the same sort of outcome, though in one a search found only a part of the path. Their r²SCAN+rVV10 barriers and other energies differed by a mean 0.018 eV (under 2%), and by at most 0.05 eV but for two reaction energies (0.13 and 0.28 eV), whose searches probably found different products. The other 2 weren't compared. RPBE has no dispersion term, so can put a state that dispersion binds, as it does a large adsorbed molecule, far too high. The methods' agreement is therefore also counted without it. A value “on a cluster” is a hybrid's on the slab, corrected to the named method on a cluster that is cut from it, and so isn't independent of that hybrid's."], "members": [{"member": "HCl", "note": "It's to the lowest product found. The path's own is +0.11 eV in r²SCAN+rVV10.", "r²SCAN+rVV10": 0.03, "HSE06-D3(BJ)": 0.07, "rev-vdW-DF2": 0.05, "RPBE": 0.57}, {"member": "HF", "note": "It's to the lowest product found, which is at another bond or site than the path. The path's own is +0.42 eV in r²SCAN+rVV10.", "r²SCAN+rVV10": -0.47, "HSE06-D3(BJ)": -0.32, "rev-vdW-DF2": -0.37, "RPBE": -0.05}, {"member": "H₂O", "note": "It's to the lowest product found. The path's own is -0.11 eV in r²SCAN+rVV10.", "r²SCAN+rVV10": -0.19, "HSE06-D3(BJ)": -0.07, "rev-vdW-DF2": -0.12, "RPBE": 0.35}], "agreement": {"margin": 0.03, "all methods but RPBE": {"on_each_member's_sign": {"agree": 2, "disagree": 0, "too_close_to_tell": 1}, "on_each_pair's_order": {"agree": 3, "disagree": 0}}, "all methods": {"on_each_member's_sign": {"agree": 1, "disagree": 1, "too_close_to_tell": 1}, "on_each_pair's_order": {"agree": 3, "disagree": 0}}, "HSE06-D3(BJ) against r²SCAN+rVV10": {"on_each_member's_sign": {"agree": 2, "disagree": 0, "too_close_to_tell": 1}, "on_each_pair's_order": {"agree": 3, "disagree": 0}, "mean_difference": 0.103, "mean_absolute_difference_as_percent_of_the_mean_size": 44.9, "mean_absolute_difference_in_changes_between_members_as_percent_of_their_mean_size": 22.0}, "rev-vdW-DF2 against r²SCAN+rVV10": {"on_each_member's_sign": {"agree": 2, "disagree": 0, "too_close_to_tell": 1}, "on_each_pair's_order": {"agree": 3, "disagree": 0}, "mean_difference": 0.0633, "mean_absolute_difference_as_percent_of_the_mean_size": 27.5, "mean_absolute_difference_in_changes_between_members_as_percent_of_their_mean_size": 16.0}, "RPBE against r²SCAN+rVV10": {"on_each_member's_sign": {"agree": 1, "disagree": 1, "too_close_to_tell": 1}, "on_each_pair's_order": {"agree": 3, "disagree": 0}, "mean_difference": 0.5, "mean_absolute_difference_as_percent_of_the_mean_size": 217.4, "mean_absolute_difference_in_changes_between_members_as_percent_of_their_mean_size": 24.0}}}]}